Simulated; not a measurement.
{"formula": "La2CoCuAu", "space_group": "Cmcm", "property": "electric field gradients and quadrupole couplings", "method": {"name": "r²SCAN", "program": "dft", "known_error": "These runs use the DFT code's usual PAW data, as the ground state did."}, "notes": ["The gradients are for atoms at rest. Vzz is the tensor's principal value of largest size. A coupling is the size of eQVzz/h, for the isotope's tabulated quadrupole moment Q (Stone, IAEA, INDC(NDS)-0833, 2021).", "Spin–orbit coupling is left out, which can move the gradients at and beside Au. In our tests it moved some heavy elements' by next to nothing, and Bi's in Bi₂Se₃ by over half.", "The gradients are those of the magnetic state, whose order, uneven filling of the orbitals or slight distortion can give a site a gradient or an asymmetry that the structure's symmetry forbids. Where it makes a site's atoms differ, the largest is given. An NQR line leaves out the hyperfine field of that order, which would split it.", "The remaining notes are on the crystal's structure and ground state.", "r²SCAN puts the magnetic metals Cr, Fe and Co too low in energy beside many of their compounds, so one that has been made can seem unstable, most of all where that element is among its competing phases.", "r²SCAN can give a metal moments that are too large, or that the real one lacks, and can choose the wrong order."], "caution": "Some of these results are doubtful; see the notes after them.", "structure": {"cell": {"a": 7.989, "b": 13.891, "c": 4.357}, "sites": [["La", "8g", 0.2436, 0.119, 0.25], ["Co", "4c", 0, 0.9707, 0.25], ["Cu", "4c", 0, 0.797, 0.25], ["Au", "4c", 0, 0.3128, 0.25]], "relaxed_in": "r²SCAN", "starting_structure": "a calculated one from the Alexandria database"}, "values": {"sites": {"La": {"Vzz_1e21_V_per_m2": 8.05, "asymmetry": 0.37, "isotope": "139La", "quadrupole_coupling_size_MHz": 40.1, "highest_NQR_line_MHz": 8.47}, "Co": {"Vzz_1e21_V_per_m2": 1.11, "asymmetry": 0.22, "isotope": "59Co", "quadrupole_coupling_size_MHz": 11.3, "highest_NQR_line_MHz": 2.4}, "Cu": {"Vzz_1e21_V_per_m2": 4.81, "asymmetry": 0.12, "isotope": "63Cu", "quadrupole_coupling_size_MHz": 25.6, "highest_NQR_line_MHz": 12.8}, "Au": {"Vzz_1e21_V_per_m2": 24.7, "asymmetry": 0.54, "Vzz_axis": "along a", "isotope": "197Au", "quadrupole_coupling_size_MHz": 327, "highest_NQR_line_MHz": 171}}}, "ground_state": {"method": "r²SCAN", "program": "dft", "energy_above_hull_meV_per_atom": 83, "magnetic_order": "ferromagnetic", "kind_of_order_is_decided_in_this_method": false}, "notes_on_the_results": {"notes": ["By Löwdin's projections in the DFT code, Au's d orbitals hold 9.61 electrons, and dxy + dx²−y² − (dxz + dyz)/2 − dz² is +0.01, with z along the axis of Vzz. These counts move charge from anions to cations, so they compare only between sites with like neighbours, and to about 0.03 electron. A positive imbalance makes Vzz more positive, but uneven p orbitals, which aren't counted, often outweigh it.", "The gradient at Au is less sure than the known error says. Those of linear gold(I) were 11 to 38% too small, and those of square-planar gold(III) up to 1.9 mm/s off, most of all where the measured one is near zero.", "At La, Co and Cu, a coarser mesh of k-points may change the gradient by up to a quarter, or by 0.04 × 10²¹ V/m² where it is small.", "The remaining notes are on the crystal's structure and ground state.", "The crystal's relaxation moved far from the starting structure.", "The crystal's relaxation began in space group P2_1/m with 10 atoms in the primitive cell, and ended within 0.03 Å of the higher symmetry of space group Cmcm.", "The magnetic order is undecided, since the lowest states are too close to rank with confidence."]}, "run_times": {"this_property": ["r²SCAN single point with electric field gradients (10 atoms, 1,560 k-points, spin-polarised): 4.2 min on 16 vCPUs (Intel Xeon).", "r²SCAN single point with electric field gradients on a coarser k-mesh as a check (10 atoms, 792 k-points, spin-polarised): 4.0 min on 16 vCPUs (Intel Xeon).", "r²SCAN single point (10 atoms, 384 k-points, spin-polarised): 1.8 min on 16 vCPUs (AMD EPYC).", "Together these used 2.7 vCPU-hours."]}}